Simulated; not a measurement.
{"formula": "Ta3Ga2", "space_group": "P4/mbm", "property": "surface energy and work function", "of": {"face": "(1 0 0)", "termination": "half a plane of Ta, with Ga at 0.86 Å beneath it as cut"}, "method": {"name": "r²SCAN on a slab", "program": "dft", "known_error": "In our r²SCAN tests, work functions were 0.2 eV too low on average and up to 0.7 (37 faces of 16 crystals), and five elements' mean surface energies within 21% of measurement; compounds' are untested."}, "notes": ["The surface stress is rough: in our test on one face of a metal, it went from 0.8 to 1.9 N/m with the mesh and the thickness.", "The cut leaves half of one plane on each side, and a face that ends in a whole plane can have very different values.", "The cut breaks 29.2 Ta–Ta (3.07 to 3.58 Å), 25.0 Ta–Ga (2.71 to 2.73 Å) and 4.2 Ga–Ga (2.44 Å) bonds per nm², for the two new faces together.", "The slab is bare and stoichiometric. A learned potential (PET-OMat) chose its cut and starting positions, from which r²SCAN relaxed it. A reconstruction may have been missed, and no other thickness was tried.", "The values leave out spin–orbit coupling."], "structure": {"cell": {"a": 6.854, "c": 3.495}, "sites": [["Ta", "2a", 0, 0, 0], ["Ta", "4h", 0.1753, 0.6753, 0.5], ["Ga", "4g", 0.3744, 0.8744, 0]], "relaxed_in": "r²SCAN", "starting_structure": "a calculated one from the Materials Project", "slab": {"atoms": 40, "thickness_A": 13.7, "surface_cell": {"a": 3.5, "b": 13.71, "gamma": 90.0}}}, "values": {"surface_energy_J_per_m2": 2.61, "work_function_eV": 4.06, "tensile_surface_stress_averaged_over_directions_N_per_m": 1.9, "outer_atoms_move_out_from_slab_middle_A": {"Ta": -0.26}}, "ground_state": {"method": "r²SCAN", "program": "dft", "energy_above_hull_meV_per_atom": 0, "magnetic_order": "none"}, "notes_on_the_results": {"notes": ["Another cut of this face gives 2.7 J/m², as the mean of its two sides."]}, "run_times": {"this_property": ["The learned potential PET-OMat, first guess at the structure, which DFT may not use (10 atoms): 9 s on 4 vCPUs (AMD EPYC).", "The learned potential PET-OMat, screening and relaxations of candidate slabs, 3 runs (at most 112 atoms): from 39 s (1 face) to 3.1 min (11 faces) on 16 vCPUs (AMD EPYC), summing to 4.6 min.", "r²SCAN relaxation in a fixed cell (50 atoms, 20 k-points, cell with vacuum, 6 steps): 7 s on one H100 GPU.", "r²SCAN relaxation in a fixed cell, 5 runs (cell with vacuum): from 43 s (20 atoms, 66 k-points, 6 steps) to 4.7 min (100 atoms, 12 k-points, 6 steps) on 16 vCPUs (AMD EPYC), summing to 7.7 min.", "r²SCAN single point, 9 runs: from 17 s (10 atoms, 1,280 k-points) to 2.4 min (50 atoms, 48 k-points, cell with vacuum) on 16 vCPUs (AMD EPYC), summing to 7.7 min.", "r²SCAN single point (10 atoms, 1,392 k-points): 1.8 min on 4 vCPUs (Intel Xeon 6975P-C).", "r²SCAN single point (100 atoms, 24 k-points, cell with vacuum): 8 s on one H100 GPU.", "Together these used 5.5 vCPU-hours and 15 s of an H100.", "These runs were for 6 cuts of its faces together."]}}